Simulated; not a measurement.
{"formula": "SnWO4", "space_group": "P2_13", "property": "lattice thermal conductivity", "of": {"temperature_K": 300}, "method": {"name": "the phonons' Boltzmann equation with three-phonon, four-phonon and isotope scattering, and wave-like tunnelling between branches, on forces from r²SCAN", "program": "The DFT code, phono3py 4.13 and FourPhonon 1.3, with our own scripts for the force constants", "known_error": "In our tests near 300 K, some in PBEsol, crystals that were too anharmonic for this method or had imaginary modes came out at 0.3 to 4 times the measured value."}, "notes": ["The crystal is taken as perfectly ordered, and any mixing of its elements on one kind of site, as in a solid solution, would usually lower the conductivity, and greatly if their masses differ widely.", "An element's sites are numbered in the order in which the structure lists them.", "Wavevectors q are in the reciprocal axes of the conventional cell.", "The values leave out spin–orbit coupling.", "The remaining notes are on the crystal's structure and ground state.", "A real form can lie above another if it is made at high pressure or temperature. DFT can also misrank two forms, as r²SCAN puts rutile above anatase, and hcp Co above bcc.", "In a wide-gap oxide of Ti, V, Nb, Ta, Mo or W, the gap in r²SCAN is typically 0 to 15% below the measured edge of absorption, by our tests.", "With spin–orbit coupling a gap in r²SCAN is usually too narrow, so it needn't be nearer the real one than the gap without."], "caution": "Some of these results are doubtful; see the notes after them.", "values": {"conductivity_W_per_m_K": null}, "structure": {"cell": {"a": 7.361}, "sites": [["Sn", "4a", 0.3374, 0.3374, 0.3374], ["W", "4a", 0.6637, 0.6637, 0.6637], ["O", "4a", 0.8017, 0.8017, 0.8017], ["O", "12b", 0.0495, 0.3648, 0.2754]], "relaxed_in": "r²SCAN", "starting_structure": "a calculated one from the Open Quantum Materials Database"}, "ground_state": {"method": "r²SCAN", "program": "dft", "energy_above_hull_meV_per_atom": 28, "magnetic_order": "none"}, "notes_on_the_results": {"notes": ["The conductivity isn't settled, since the calculation gives its phonons a mean width of 11.4% of their frequencies, which is too wide for the method, whose limit is 8%. That width may be the method's error, since the crystal has stiff bonds, with phonons up to 971 cm⁻¹, and where such bonds swing, as in a molecular ion, this method can overstate four-phonon scattering. Without four-phonon scattering, whose calculated rates are unsure once they are so high, the mean width would be 5.1%. The fitted force constants give no imaginary phonon.", "The solution itself came to 0.72 W/(m K), as a mean over directions. That and the figures below may be far off, and count as no values. In our tests, crystals that were too anharmonic mostly came out at 0.4 to 0.9 times their measured conductivities, but CuI at 4 times. The force constants were fitted to the forces in 58 randomly displaced supercells, with Born charges found by perturbation theory with r²SCAN.", "The heat capacity is 1.95 MJ/(m³ K). In displacements as large as classical thermal motion's, the cubic forces are 15% of the harmonic ones. The strongest bonds set that figure, which says little of a loosely held atom. Over all the modes, most of which carry little heat, the phonons' widths are on average 11.4% of their frequencies, and would be 5.1% without four-phonon scattering. Four-phonon collisions make 47% of the scattering of those that carry the heat.", "Half of the heat is carried by phonons below 28 cm⁻¹, and nine tenths below 202, in a spectrum that reaches 971 and whose widest gap runs from 345 to 794. Half is carried by free paths of over 4.4 nm, in modes that hold 0.87% of the heat capacity. Half is carried by phonons that are faster than 1.5 km/s, and half by those that live longer than 3.0 ps. These medians follow whichever modes still carry the heat, so more scattering can raise them.", "By frequency, in steps of 50 cm⁻¹ from zero, the shares of the heat are 70, 11, 7, 2, 0 and 5%, with 5% above 300. By branch, counted from the lowest at each wavevector, the first 6 carry 22, 28, 18, 1, 1 and 1%, and the other 66 together 30%.", "These are the 8 modes with the largest shares of the heat on this mesh of 343 wavevectors, each with its number of equivalent wavevectors, its frequency, speed and lifetime, and their joint share: branch 2 at q = (1/7, 0, 0), ×6, 11 cm⁻¹, 1.6 km/s, 28 ps, 7.6%; branch 1 at q = (1/7, 0, 0), ×6, 10 cm⁻¹, 1.6 km/s, 22 ps, 6.3%; branch 3 at q = (1/7, 1/7, 0), ×12, 23 cm⁻¹, 2.3 km/s, 5.8 ps, 5.6%; branch 3 at q = (1/7, 0, 0), ×6, 16 cm⁻¹, 2.5 km/s, 7.8 ps, 5.1%; branch 2 at q = (1/7, 1/7, 0), ×12, 16 cm⁻¹, 1.7 km/s, 8.7 ps, 4.8%; branch 1 at q = (1/7, 1/7, 0), ×12, 14 cm⁻¹, 1.6 km/s, 6.6 ps, 3.2%; branch 3 at q = (1/7, 1/7, 1/7), ×8, 28 cm⁻¹, 2.3 km/s, 4.7 ps, 2.8%; branch 2 at q = (2/7, 1/7, 0), ×12, 24 cm⁻¹, 1.6 km/s, 6.8 ps, 2.7%. The modes nearest Γ also stand for the longer waves that the mesh misses, so their shares, and those of the lowest frequencies, depend on the mesh. The four-phonon rates are sampled at random, so the lifetime and share of a mode that is scattered mostly that way can be far off.", "It would be 49% higher without four-phonon scattering, the same with one isotope of each element, and the same by relaxation times. Tunnelling between modes gives 58% of it, or 0.42 W/(m K), which is left out of the shares of the heat above. Our own correction for the longest sound waves, which phono3py's mesh samples poorly, gives 6% of the conductivity. In grains of 100 nm, whose walls scatter every phonon, it is 0.69 W/(m K), or 96% as much. Of the heat in those grains, tunnelling aside, half is carried below 31 cm⁻¹ and nine tenths below 274, and the lowest three branches carry 64%. Tunnelling isn't calculated again for the mean values without four-phonon scattering, with one isotope of each element and in grains, but is held at 0.42 W/(m K).", "By the fitted force constants, the lowest optical mode at Γ is 47 cm⁻¹, with 48% of its kinetic energy on O (42% on O2), 32% on W and 20% on Sn; and the lowest mode of the waves that double the cell, at X, is 32 cm⁻¹, moving the atoms mostly across the wavevector, with 36% of its kinetic energy on W, 36% on Sn and 28% on O (26% on O2). Under 40 cm⁻¹ the fit can be off by tens of cm⁻¹, and can hide a weak instability.", "At 300 K its phonons are strongly damped. Heat then also shifts their frequencies, which is left out, and can change the value by a third or more. The widths and the four-phonon share may be too high, and the conductivity too low, since the crystal has stiff bonds, with phonons up to 971 cm⁻¹, and where such bonds swing, as in a molecular ion, this method can overstate four-phonon scattering.", "A separate calculation of its harmonic spectrum, by frozen waves, found no imaginary mode at its own wavevectors.", "The remaining notes are on the crystal's structure and ground state.", "Another structure of this formula, a measured one (COD 9007595) in space group Pnna, lies 26 meV per atom below the crystal."]}, "run_times": {"this_property": ["Drawing of randomly displaced supercells: 2 s on 4 vCPUs (AMD EPYC).", "r²SCAN single point, 62 runs: from 10 s (72 atoms, 4 k-points) to 37 s (120 atoms, 4 k-points) on 16 vCPUs (AMD EPYC), summing to 20 min.", "r²SCAN DFPT permittivity and Born charges with their ground state (24 atoms, 3×3×3 k-mesh, further k-points of its own for the field's response): 15 s on 16 vCPUs (AMD EPYC).", "phono3py and FourPhonon, phonon Boltzmann transport with three-phonon scattering and randomly sampled four-phonon processes, after a fit of force constants to given forces (24 atoms, 343 three-phonon q-points): 2.2 min on 16 vCPUs (Intel Xeon).", "Together these used 6.1 vCPU-hours."]}}